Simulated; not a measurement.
{"formula": "C5H4N4S", "space_group": "Ibam", "property": "refractive index and optical absorption", "method": {"name": "r²SCAN+rVV10 by independent particles, moved to HSE06's gap, without excitons, local fields, phonons or spin–orbit coupling", "program": "dft", "known_error": "In our tests on three crystals of molecules or rare-gas atoms the refractive index was 6 to 9% too high, partly because their relaxed cells are denser than the measured ones."}, "notes": ["Local fields, which are strong in a molecule or a molecular ion, would lower the index most along its bonds, and can halve the birefringence.", "The onsets rest on HSE06's gap, which is too narrow in such crystals, and leave out excitons, which lower a real edge and so take back much of that error, or reverse it. In our two tests, that gap lay 0.3 and 0.4 eV above the measured edge of absorption.", "Coordinates of k are in the reciprocal axes of the conventional cell.", "The remaining notes are on the crystal's structure and ground state.", "In a crystal of molecules, the gap in r²SCAN+rVV10 was typically 35 to 45% narrower than by G₀W₀ in our tests."], "structure": {"cell": {"a": 13.176, "b": 14.469, "c": 6.338}, "sites": [["C", "8j", 0.1247, 0.1826, 0], ["C", "8j", 0.154, 0.0317, 0], ["C", "8j", 0.1996, 0.634, 0], ["C", "8j", 0.2005, 0.4532, 0], ["C", "8j", 0.2403, 0.5434, 0], ["H", "8j", 0.0664, 0.9088, 0], ["H", "8j", 0.0755, 0.2425, 0], ["H", "8j", 0.1219, 0.4316, 0], ["H", "8j", 0.2487, 0.2692, 0], ["N", "8j", 0.0835, 0.1002, 0], ["N", "8j", 0.1363, 0.9402, 0], ["N", "8j", 0.2252, 0.2004, 0], ["N", "8j", 0.2249, 0.8918, 0], ["S", "8j", 0.078, 0.6632, 0]], "relaxed_in": "r²SCAN+rVV10", "starting_structure": "a measured one from the Crystallography Open Database"}, "values": {"refractive_index_at_long_wavelengths": 1.96, "electronic_permittivity": 3.85, "refractive_index_at_589_nm": 2.08, "refractive_index_at_589_nm_by_polarisation": {"along a": 2.37, "along b": 2.18, "along c": 1.61}, "birefringence_at_long_wavelengths": 0.606, "birefringence_at_589_nm": 0.753, "abbe_number": 9.5, "onset_of_direct_absorption_at_1_per_μm_eV": 3.25, "onset_above_band_gap_eV": 0.15, "onset_of_direct_absorption_at_10_per_μm_eV": 3.32, "direct_absorption_at_589_nm_per_μm": 0, "efficiency_of_an_ideal_solar_cell_0.5_μm_thick_by_direct_absorption_percent": 2.5}, "ground_state": {"method": "r²SCAN+rVV10", "program": "dft", "energy_above_hull_meV_per_atom": 192, "magnetic_order": "none"}, "notes_on_the_results": {"notes": ["Every transition is moved up by 0.71 eV, which makes the least direct gap 3.12 eV, as in HSE06. The band gap in HSE06 is 3.10 eV, and without phonons nothing is absorbed between the two.", "The transition across r²SCAN+rVV10's least direct gap, at a point near k = (0, 0.8, 0), is forbidden or nearly so: its Kane energy 2|p|²/m is under 0.01 eV. The first transition at that point whose mean Kane energy is 1 eV or more lies 0.18 eV higher.", "Some polarisation reaches 1 per μm at 3.24 eV, and at 3.33 eV all of them do, a spread of 0.09 eV. By axis, it is first reached at 3.24 eV along a, 3.24 eV along b and 3.33 eV along c.", "Up to 10 eV, the mean ε₂, smoothed by 0.1 eV, has 6 peaks, of which the lowest in energy and the most prominent are 5.5 at 3.8 eV, 6.8 at 5.9 eV, 2.6 at 6.7 eV and 2.1 at 7.3 eV.", "Sunlight (AM1.5G) offers 1.4 mA/cm² above the band gap of 3.10 eV, of which a film 500 nm thick on a mirror, with no reflection at its front, absorbs 1.0. With only the radiative loss of a perfect absorber with that gap, a film's efficiency would be 2.5%."]}, "run_times": {"this_property": ["HSE06 single point with band energies (56 atoms, 24 k-points, bands at 3 k-points): 29 s on 32 vCPUs (AMD EPYC).", "r²SCAN+rVV10 single point with independent-particle optics (56 atoms, 45 k-points, 242 bands, k·p interpolation between the k-points): 41 s on 16 vCPUs (AMD EPYC).", "r²SCAN+rVV10 single point with independent-particle optics (56 atoms, 45 k-points, 1 k-point for the optics, 74 empty bands): 30 s on 16 vCPUs (AMD EPYC).", "Together these used 34 vCPU-minutes."]}}